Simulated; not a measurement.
{"formula": "Y2Pd4AlSi3", "space_group": "P-4m2", "property": "optical response and colour of a metal", "method": {"name": "r²SCAN", "program": "dft", "known_error": "In our tests on 21 metals, its reflectance near 633 nm missed the measured one by 4 percentage points in the median, but by 19 to 28 in copper, TiN and AuAl₂, and in an earlier test by 38 in VN."}, "notes": ["The spectrum is that of independent particles, without local fields or spin–orbit coupling. The free electrons' damping isn't calculated, but taken as 0.1 eV. The transitions between bands are smeared by 0.1 eV, and their lifetimes, which would smooth peaks and dips, are left out.", "A reflectance is a flat surface's at normal incidence, and the colour is that of its mirror reflection in daylight. They and ε are means over polarisations. The film is free-standing and has that mean ε, and the sunlight is AM1.5G. The sphere is far smaller than the wavelength, and a value for a range is a mean over photon energy.", "The lowest plasmon is taken as the first energy at which ε₁ rises through zero with an ε₂ under 2, or under 5 if that zero is sharp. The strongest peak of energy loss can lie far higher. Over 8 eV ε₁ often grazes zero, so the plasmon can be many eV wide, and another zero could have counted. Its energy hasn't been tested against measurement."], "structure": {"cell": {"a": 4.126, "c": 10.177}, "sites": [["Y", "2g", 0, 0.5, 0.2477], ["Pd", "1a", 0, 0, 0], ["Pd", "1b", 0.5, 0.5, 0], ["Pd", "2g", 0, 0.5, 0.6351], ["Al", "1c", 0.5, 0.5, 0.5], ["Si", "1d", 0, 0, 0.5], ["Si", "2g", 0, 0.5, 0.8686]], "relaxed_in": "r²SCAN", "starting_structure": "a calculated one from the Alexandria database"}, "values": {"unscreened_plasma_energy_of_free_electrons_eV": 4.88, "least_unscreened_plasma_energy_over_polarisations_eV": 3.83, "polarisation_of_plasmon_and_onset": "across c", "lowest_plasmon_eV": 16.62, "interband_onset_eV": null, "reflectance_percent": {"450 nm": 44, "550 nm": 48, "633 nm": 52, "650 nm": 54}, "permittivity_at_633_nm": {"ε1": -4.1, "ε2": 9.5}, "interband_ε2": {"0.5 eV": 73, "0.75 eV": 38, "1 eV": 26, "1.25 eV": 18, "1.5 eV": 13, "2 eV": 9.1, "3 eV": 7.2, "5 eV": 7.9}, "plasmonic_quality_−ε1/ε2_at_633_nm": 0.43, "colour_CIELAB": {"L*": 75, "a*": 1, "b*": 6, "C*": 6}, "sunlight_absorbed_by_an_opaque_piece_percent": 38, "daylight_through_a_10_nm_film_percent": 41, "width_of_hyperbolic_range_eV": 0.0, "absorption_of_a_small_sphere_in_water_um2_per_um3": {"400 to 700 nm": 26, "700 to 1350 nm": 6.8}, "mean_interband_ε2_from_800_to_2500_nm": 30}, "ground_state": {"method": "r²SCAN", "program": "dft", "energy_above_hull_meV_per_atom": 32, "magnetic_order": "none"}, "notes_on_the_results": {"notes": ["The free electrons' plasma energy is 4.88 eV (5.3 across c and 3.8 along c). The plasmon is given for light polarised across c, where the crystal conducts best. That polarisation's ε₁ first rises through zero at 2.06 eV, but with an ε₂ of 9.7 that is too damped to count as a plasmon. The lowest zero that is sharp, or has little loss, is the plasmon at 16.62 eV.", "For light polarised across c, the ε₂ of the transitions between bands is already over 1 at 0.3 eV, the lowest energy that is looked at, so no onset is given. A clear window, in which it stays under 1 just above the plasmon, is looked for only where the plasmon lies under 5 eV.", "At 633 nm, by axis, ε is −1.5 + 9.5i across c and −9.3 + 9.5i along c. Depending on the polarisation, it reflects 45% across c and 67% along c, a contrast of 22 points.", "The absorption of a small sphere of it in water has no strong, clear peak between 0.5 and 5 eV, but rises to 56 μm² per μm³ by 5 eV. The sphere's plasmon needs ε₁ near −3.5 and a small ε₂.", "From 5.02 eV to 7.01 eV, ε₁ is negative for one polarisation and positive for another, and that is the widest of several such stretches. But to count as hyperbolic it has to be larger in size than ε₂ in both, and no such range is 0.05 eV wide. Within that stretch it comes nearest at 5.76 eV, where ε is 1.0 + 6.1i across c and −1.8 + 6.2i along c."]}, "run_times": {"this_property": ["r²SCAN single point with independent-particle optics (10 atoms, 384 k-points, 192-point k-mesh for the optics, 140 bands, k·p interpolation between the k-points): 96 s on 4 vCPUs (AMD EPYC)."]}}